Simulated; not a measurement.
{"subject": "AlP with Mg on 1.56% of the Al sites (3.8×10²⁰ cm⁻³)", "series": ["Dopants on 1.56% of the Al sites of AlP (3.8×10²⁰ cm⁻³)", "Mg on Al in AlP"], "host": {"name": "AlP", "space_group": "F-43m", "conventional_vectors_ang": {"a": [5.478, 0.0, 0.0], "b": [0.0, 5.478, 0.0], "c": [0.0, 0.0, 5.478]}, "about": "Its lattice was relaxed beforehand in our DFT code, with r²SCAN.", "conduction_edge_at": "X", "valence_edge_at": "Γ"}, "cell": {"about": "One neutral dopant in a periodic cell with the undoped lattice, so the dopants form an ordered array, all of them substitutional, with no pairs, clusters or compensating defects. It doesn't show whether so much can be dissolved, or how much of it would be active in a real sample. In particular, one neutral dopant can't form a negative DX centre by taking another's electron.", "formula": "Al63P64Mg", "nearest_dopants_apart_ang": 15.5, "vectors_ang": [[0.0, 10.957, 10.957], [10.957, 0.0, 10.957], [10.957, 10.957, 0.0]]}, "structure": {"method": "r²SCAN in VASP 6.6.1 (our patched build), on a k-mesh of 3×3×3, through Γ, with our own optimiser. PBEsol first relaxed 6 starts with no symmetry in a cell of 64 atoms: the dopant on its site, with its neighbours moved out or in, with a bond broken in either of two ways, and shaken. r²SCAN then relaxed the lowest few there, each with the symmetry that it nearly had, and the best once more with no symmetry and a bond stretched. The lowest, and up to three others that might be lower at this concentration, were then relaxed in this cell. A form with less symmetry is taken only if it's lower by about 0.03 eV. In r²SCAN, a dopant whose valence differs from the replaced atom's began with a moment, and unless one is given lost it, or was lower without it. A hybrid's own relaxation, which wasn't run, might trap a carrier that this leaves free.", "site": "Al site, beside 4 P", "point_group": "-43m", "keeps_the_site's_symmetry": true, "dopant's_move_ang": 0.0, "bonds_ang": ["P 2.487", "P 2.487", "P 2.487", "P 2.487"], "the_replaced_atom's_bonds_ang": ["P 2.372", "P 2.372", "P 2.372", "P 2.372"], "atoms_near_the_dopant_ang": ["Mg 0.000 0.000 0.000", "P 1.436 -1.436 -1.436", "P -1.436 1.436 -1.436", "P -1.436 -1.436 1.436", "P 1.436 1.436 1.436", "Al 2.747 2.747 0.015", "Al -2.747 -2.747 0.015", "Al 2.747 0.015 2.747", "Al -0.015 -2.747 2.747", "Al -2.747 0.015 -2.747", "Al -0.015 2.747 -2.747", "Al 0.015 2.747 2.747", "Al -2.747 -0.015 2.747", "Al -2.747 2.747 -0.015", "Al 0.015 -2.747 -2.747", "Al 2.747 -0.015 -2.747", "Al 2.747 -2.747 -0.015"]}, "lattice_strain": {"method": "r²SCAN in VASP 6.6.1 (our patched build): the doped cell's stress, less the undoped cell's and corrected for the plane waves' cutoff and the forces left on its atoms, over the host's stiffness. This is the strain that would free the cell, to first order, averaged over the dopant's orientations. It includes the free carriers' own effect. The bands below are at the undoped lattice, and the gap's further change is the undoped host's under this strain, in r²SCAN.", "known_error": "Against measured lattices, for 17 dopants in Si, Ge, diamond, GaAs, GaSb and two oxides, the median error in the strain over the dopants' density was 0.25 Å³, or 9%, with every sign right, which passed our check. In those oxides, Nb's in SrTiO₃ was 1% too large, and Sn's in In₂O₃ 37% too small. It has no layered host.", "mean_linear_strain_percent": 0.09, "linear_strain_over_the_dopants'_density_ang3": 2.38, "gap's_further_change_eV": 0.005}, "bands": {"method": "Each method is a self-consistent run in VASP 6.6.1 (our patched build) on the structure above, with a Gaussian smearing of 0.08 eV and no spin–orbit coupling. Our own script unfolds its orbitals by projecting them on the host's Bloch states. A doped cell's band edge is where most of the weight of the host's edge state has gone, so the dopant's own states may lie in the gap beyond it. Where the dopant splits degenerate states, an edge or valley is the mean of those that fold onto one k-point of the cell. Changes are from the same cell with no dopant, and an edge's own shift is against the mean potential at the cores of the host's atoms beyond the dopant's neighbours. A share on an atom is that of the weight within all the atoms' spheres. Carriers count as free where over half of their orbital (or 35%, if that gives a whole number of them) lies on the host's few states nearest the edge, or nearly all on its nearest dozen, and the edge itself holds some. Two filled orbitals that share one such state evenly count as one. The plane waves reach 330 eV, with the PAW files Al_GW, Mg_GW and P_GW. The undoped host's Fermi surface for that many carriers comes from fine k-meshes of its primitive cell, in the same method, at 0 K, and gives the rigid bands' values. The unfolded band's shift and slope at 4 pairs of k-points then give the values with the dopant, and those with the same carriers in a uniform background in its place. Those points lie away from the array's Bragg planes, on HSE06's surface for the nearest of 0.5, 1, 2 or 3 carriers in the cell. An ordered array also slows an orbital just by mixing in the host's states that it folds nearby, as a random alloy wouldn't. So the slope is divided by that which the same mixture of up to 14 of the nearest would have in the rigid bands. The Fermi level and the edges keep the array's repulsion between those states, except among nearly level ones, whose mean is taken. The optical mass is ne²/ε₀ωp², with ωp unscreened, so a measured plasma edge lies lower by about √ε∞. It has no enhancement by phonons. None of these functionals has the carriers' dynamical screening, which narrows a real doped crystal's gap, and only the hybrid has part of their exchange.", "known_error": "The masses missed our check against measured plasma energies: for 10 pairs of host and dopant, HSE06's median error was 32%, and the meta-GGAs' 19 to 34%. In HSE06, Mo in In₂O₃ got no mass, and counts as a miss. P in Ge was within 1%, Sn in In₂O₃ about 10% too light, C in GaAs 45% too heavy, and Nb in SrTiO₃ 65% too light. Two labs' masses for Al in ZnO themselves differ by a factor of 1.8. The rise of the absorption edge, or of the Fermi level over the valence edge, missed our check: for 10 donors in oxides and GaN, HSE06's was always above the measured one, by a median of 0.24 eV, or 82%, and the meta-GGAs' by 0.23 to 0.29 eV. It had the right order in 39 of the 41 pairs of one lab's samples that differ by over 0.05 eV. The gap's narrowing by carriers missed our check: for Si in β-Ga₂O₃ and Zn in GaAs, HSE06 gave only about 12% of that inferred from measurements, and the meta-GGAs about 5%. Which of a dopant's carriers are bound, and its own levels, weren't checked against measurements, and one dopant in a cell can't be a mixture of charge states. Mo on 6.25% of In₂O₃'s In sites has no free electrons here in HSE06, though measured Mo-doped films have 2 to 5×10²⁰ cm⁻³. In our tests on F in ZnO and Al in Si, a cutoff of 620 eV with finer grids moved the meta-GGAs' change of gap, Fermi level and mass by at most 1%. For Al in 54 atoms of Si, a finer k-mesh moved HSE06's by 3%, 1% and under 1%. The array's shape matters. For 147 dopants in two shapes of cell, scaled to one concentration, r²SCAN's change of gap differed by a median of 0.012 eV (28% of it), and for one in ten by over 0.04 eV, or more than its own size. Between two shapes of cell, for 120 donors and acceptors in r²SCAN, the dopant's effect on the Fermi level differed by a median of 0.006 eV (2% of its depth), and for one in ten by over 0.04 eV (9%). Its effect on the mass differed by under 4% of the mass for nine in ten.", "HSE06, a screened hybrid": {"k_mesh": "2×2×2, through Γ", "spin": "It was run without spin.", "outcome": "The dopant mixes so strongly with the host's valence band that its holes are neither clearly free nor clearly bound, so they are given no number, Fermi level or mass.", "undoped_gap_eV": 2.286, "conduction_edge": {"shift_eV": 0.025, "weight_kept_percent": 99, "on_the_dopant_percent": 0.2}, "valence_edge": {"note": "It isn't well defined, since the dopant spreads its weight over levels that lie well apart.", "split_between": [{"shift_eV": -0.226, "weight_percent": 15}, {"shift_eV": 0.084, "weight_percent": 84}]}, "valence_band_at_the_level_that_one_hole_for_each_dopant_would_reach": {"slope_over_the_undoped_band's": 0.86, "at_each_pair_of_k_points": [0.87, 0.86, 0.86, 0.86], "with_only_the_seven_nearest_put_down_to_the_array": 0.87, "with_the_array's_own_slowing": 0.77, "weight_kept_percent": 76, "on_the_dopant_percent": 1.1, "mostly_in_its_shell": "p", "on_the_replaced_atom_when_undoped_percent": 0.3}}, "r²SCAN, a meta-GGA": {"k_mesh": "5×5×5, through Γ", "spin": "It was started with a moment, and lost it.", "outcome": "Each dopant gives 1 free hole to the host's valence band, or 3.8×10²⁰ cm⁻³.", "undoped_gap_eV": 1.933, "gap_change_eV": -0.042, "conduction_edge": {"shift_eV": 0.025, "weight_kept_percent": 99, "on_the_dopant_percent": 0.2}, "valence_edge": {"shift_eV": 0.067, "weight_kept_percent": 84, "on_the_dopant_percent": 0.9, "split_between": [{"shift_eV": -0.217, "weight_percent": 15}, {"shift_eV": 0.067, "weight_percent": 84}]}, "free_holes": {"with_the_dopant": {"fermi_level_below_the_valence_edge_eV": 0.071, "fermi_level_below_the_conduction_edge_eV": 1.963, "optical_mass_in_electron_masses": 0.719, "unscreened_plasma_energy_eV": 0.854}, "undoped_in_a_uniform_background": {"gap_change_eV": 0.013, "fermi_level_below_the_valence_edge_eV": 0.08, "optical_mass_in_electron_masses": 0.615, "unscreened_plasma_energy_eV": 0.923}, "undoped_with_rigid_bands": {"fermi_level_below_the_valence_edge_eV": 0.08, "optical_mass_in_electron_masses": 0.614, "unscreened_plasma_energy_eV": 0.924, "states_at_the_fermi_level_per_eV_cm3": 6.9e+21}, "rigid_bands'_change_with_spin_orbit_coupling": {"fermi_level's_depth_eV": 0.019, "optical_mass_percent": 9}}, "band_at_the_fermi_surface": {"slope_over_the_undoped_band's": 0.85, "at_each_pair_of_k_points": [0.86, 0.86, 0.85, 0.85], "with_only_the_seven_nearest_put_down_to_the_array": 0.86, "with_the_array's_own_slowing": 0.77, "weight_kept_percent": 76, "on_the_dopant_percent": 1.1, "mostly_in_its_shell": "p", "on_the_replaced_atom_when_undoped_percent": 0.3}}, "TASK, a meta-GGA made for band gaps": {"k_mesh": "5×5×5, through Γ", "spin": "It was started with a moment, and lost it.", "outcome": "Each dopant gives 1 free hole to the host's valence band, or 3.8×10²⁰ cm⁻³.", "undoped_gap_eV": 2.491, "gap_change_eV": -0.043, "conduction_edge": {"shift_eV": 0.026, "weight_kept_percent": 99, "on_the_dopant_percent": 0.2}, "valence_edge": {"shift_eV": 0.069, "weight_kept_percent": 84, "on_the_dopant_percent": 0.8, "split_between": [{"shift_eV": -0.227, "weight_percent": 15}, {"shift_eV": 0.069, "weight_percent": 84}]}, "free_holes": {"with_the_dopant": {"fermi_level_below_the_valence_edge_eV": 0.072, "fermi_level_below_the_conduction_edge_eV": 2.52, "optical_mass_in_electron_masses": 0.714, "unscreened_plasma_energy_eV": 0.857}, "undoped_in_a_uniform_background": {"gap_change_eV": 0.015, "fermi_level_below_the_valence_edge_eV": 0.082, "optical_mass_in_electron_masses": 0.607, "unscreened_plasma_energy_eV": 0.929}, "undoped_with_rigid_bands": {"fermi_level_below_the_valence_edge_eV": 0.082, "optical_mass_in_electron_masses": 0.606, "unscreened_plasma_energy_eV": 0.93, "states_at_the_fermi_level_per_eV_cm3": 6.8e+21}}, "band_at_the_fermi_surface": {"slope_over_the_undoped_band's": 0.85, "at_each_pair_of_k_points": [0.85, 0.85, 0.85, 0.85], "with_only_the_seven_nearest_put_down_to_the_array": 0.86, "with_the_array's_own_slowing": 0.76, "weight_kept_percent": 76, "on_the_dopant_percent": 0.9, "mostly_in_its_shell": "p", "on_the_replaced_atom_when_undoped_percent": 0.2}}, "LAK, a meta-GGA made for gaps and bonding": {"k_mesh": "5×5×5, through Γ", "spin": "It was started with a moment, and lost it.", "outcome": "Each dopant gives 1 free hole to the host's valence band, or 3.8×10²⁰ cm⁻³.", "undoped_gap_eV": 2.399, "gap_change_eV": -0.047, "conduction_edge": {"shift_eV": 0.025, "weight_kept_percent": 99, "on_the_dopant_percent": 0.2}, "valence_edge": {"shift_eV": 0.072, "weight_kept_percent": 82, "on_the_dopant_percent": 1.0, "split_between": [{"shift_eV": -0.207, "weight_percent": 17}, {"shift_eV": 0.072, "weight_percent": 82}]}, "free_holes": {"with_the_dopant": {"fermi_level_below_the_valence_edge_eV": 0.069, "fermi_level_below_the_conduction_edge_eV": 2.42, "optical_mass_in_electron_masses": 0.782, "unscreened_plasma_energy_eV": 0.819}, "undoped_in_a_uniform_background": {"gap_change_eV": 0.013, "fermi_level_below_the_valence_edge_eV": 0.08, "optical_mass_in_electron_masses": 0.648, "unscreened_plasma_energy_eV": 0.899}, "undoped_with_rigid_bands": {"fermi_level_below_the_valence_edge_eV": 0.08, "optical_mass_in_electron_masses": 0.647, "unscreened_plasma_energy_eV": 0.9, "states_at_the_fermi_level_per_eV_cm3": 7e+21}}, "band_at_the_fermi_surface": {"slope_over_the_undoped_band's": 0.83, "at_each_pair_of_k_points": [0.83, 0.83, 0.82, 0.83], "with_only_the_seven_nearest_put_down_to_the_array": 0.84, "with_the_array's_own_slowing": 0.73, "weight_kept_percent": 73, "on_the_dopant_percent": 1.2, "mostly_in_its_shell": "p", "on_the_replaced_atom_when_undoped_percent": 0.3}}, "agreement": "The methods that give one agree on the number of free carriers. At the undoped lattice the gap narrows in r²SCAN, TASK and LAK. Against the rigid bands', the optical mass rises in r²SCAN, TASK and LAK."}, "run_times": ["PBEsol relaxation of a doped cell in VASP, 6 runs (64 atoms): 180 to 310 s each on 8 vCPUs (AMD EPYC).", "r²SCAN relaxation of a doped cell in VASP (64 atoms): 447 s on 16 vCPUs (Intel Xeon).", "r²SCAN relaxation of a doped cell in VASP, 3 runs (64 to 128 atoms): 683 to 1,526 s each on 32 vCPUs (AMD EPYC, Intel Xeon).", "r²SCAN bands of the doped cell in VASP, 2 runs (128 atoms): 1,672 to 3,337 s each on 32 vCPUs (AMD EPYC, Intel Xeon).", "r²SCAN stress of the doped cell in VASP (128 atoms): 3,148 s on 32 vCPUs (AMD EPYC).", "r²SCAN stress of the undoped cell in VASP (128 atoms): 2,058 s on 32 vCPUs (AMD EPYC).", "r²SCAN bands of the undoped cell in VASP (128 atoms): 2,146 s on 32 vCPUs (AMD EPYC).", "r²SCAN bands of the undoped cell with carriers in a uniform background in VASP (128 atoms): 1,413 s on 32 vCPUs (Intel Xeon).", "TASK bands of the doped cell in VASP (128 atoms): 2,521 s on 32 vCPUs (Intel Xeon).", "TASK bands of the undoped cell in VASP (128 atoms): 2,182 s on 32 vCPUs (AMD EPYC).", "TASK bands of the undoped cell with carriers in a uniform background in VASP (128 atoms): 1,658 s on 32 vCPUs (AMD EPYC).", "LAK bands of the doped cell in VASP (128 atoms): 2,567 s on 32 vCPUs (AMD EPYC).", "LAK bands of the undoped cell in VASP (128 atoms): 1,418 s on 32 vCPUs (Intel Xeon).", "LAK bands of the undoped cell with carriers in a uniform background in VASP (128 atoms): 1,715 s on 32 vCPUs (AMD EPYC).", "HSE06 bands of the doped cell in VASP (128 atoms): 8,426 s on 32 vCPUs (AMD EPYC).", "HSE06 bands of the undoped cell in VASP (128 atoms): 12,298 s on 32 vCPUs (AMD EPYC).", "HSE06 bands of the undoped cell with carriers in a uniform background in VASP (128 atoms): 9,970 s on 32 vCPUs (Intel Xeon)."]}